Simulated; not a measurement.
{"formula": "CuPt2RhO6", "space_group": "Cmmm", "property": "optical response and colour of a metal", "method": {"name": "r²SCAN+U (U = 3 eV on Cu)", "program": "dft", "known_error": "In our tests on 21 metals, its reflectance near 633 nm missed the measured one by 4 percentage points in the median, but by 19 to 28 in copper, TiN and AuAl₂, and in an earlier test by 38 in VN."}, "notes": ["The spectrum is that of independent particles, without local fields or spin–orbit coupling. The free electrons' damping isn't calculated, but taken as 0.1 eV. The transitions between bands are smeared by 0.1 eV, and their lifetimes, which would smooth peaks and dips, are left out.", "A reflectance is a flat surface's at normal incidence, and the colour is that of its mirror reflection in daylight. They and ε are means over polarisations. The film is free-standing and has that mean ε, and the sunlight is AM1.5G. The sphere is far smaller than the wavelength, and a value for a range is a mean over photon energy. The dip is the lowest clear local minimum from 390 to 750 nm, and its place is only rough.", "These are the figures of the magnetic order that is given, and can change much with that order. The plasma energy and colour can be far off if the moments are false.", "The lowest plasmon is taken as the first energy at which ε₁ rises through zero with an ε₂ under 2, or under 5 if that zero is sharp. The strongest peak of energy loss can lie far higher.", "The remaining notes are on the crystal's structure and ground state.", "The magnetic orders were compared without spin–orbit coupling, which is strong on Rh, and can change which is lowest.", "r²SCAN+U can choose the wrong magnetic order, or give one to a crystal that really has none."], "caution": "The crystal's structure or ground state is in some doubt; see the notes after the results.", "values": {"unscreened_plasma_energy_of_free_electrons_eV": 2.34, "least_unscreened_plasma_energy_over_polarisations_eV": 1.16, "polarisation_of_plasmon_and_onset": "along c", "lowest_plasmon_eV": 1.18, "interband_onset_eV": null, "width_of_clear_window_above_plasmon_eV": 0.0, "reflectance_percent": {"450 nm": 37, "550 nm": 30, "633 nm": 31, "650 nm": 31}, "permittivity_at_633_nm": {"ε1": 8.9, "ε2": 6.5}, "dip_in_reflectance": {"wavelength_nm": 700, "reflectance_percent": 29}, "interband_ε2": {"0.5 eV": 1.9, "0.75 eV": 1.4, "1 eV": 2.1, "1.25 eV": 5.7, "1.5 eV": 6.7, "2 eV": 6.6, "3 eV": 10, "5 eV": 5.8}, "colour_CIELAB": {"L*": 63, "a*": 1, "b*": -8, "C*": 8}, "sunlight_absorbed_by_an_opaque_piece_percent": 64, "daylight_through_a_10_nm_film_percent": 50, "width_of_hyperbolic_range_eV": 0.72, "absorption_of_a_small_sphere_in_water_um2_per_um3": {"400 to 700 nm": 9.7, "700 to 1350 nm": 7.5}, "mean_interband_ε2_from_800_to_2500_nm": 3.5}, "structure": {"cell": {"a": 7.116, "b": 10.037, "c": 3.109}, "sites": [["Cu", "2a", 0, 0, 0], ["Pt", "4f", 0.25, 0.25, 0.5], ["Rh", "2b", 0.5, 0, 0], ["O", "4j", 0, 0.1449, 0.5], ["O", "8p", 0.2002, 0.3699, 0]], "relaxed_in": "r²SCAN+U (U = 3 eV on Cu)", "starting_structure": "a calculated one from the Open Quantum Materials Database"}, "ground_state": {"method": "r²SCAN+U", "program": "dft", "energy_above_hull_meV_per_atom": 81, "magnetic_order": "ferromagnetic", "kind_of_order_is_decided_in_this_method": false}, "notes_on_the_results": {"notes": ["The free electrons' plasma energy is 2.34 eV (1.5 along a, 1.2 along b and 3.6 along c). The plasmon is given for light polarised along c, where the crystal conducts best. With the transitions between bands, the lowest plasmon lies at 1.18 eV, where that polarisation's ε₁ rises through zero and ε₂, with the free electrons' part, is 2.3. With such a loss a zero counts only if its width is under a fifth of its energy, and this one's width is 0.16 eV, which depends on the assumed damping. By axis, the lowest plasmons are: none under 8 eV (a zero at 0.46 eV is too damped) along a, none under 8 eV (a zero at 0.32 eV is too damped) along b and 1.18 eV along c.", "Up to 8 eV, the mean ε₂ of the transitions between bands has local peaks of 12 at 3.2 eV and 5.8 at 6.7 eV. For light polarised along c, the ε₂ of the transitions between bands is already over 1 at 0.3 eV, the lowest energy that is looked at, so no onset is given. But it falls under 1 higher up. Counting only energies below 5 eV, it stays there longest from 0.84 eV, and that stretch ends at 1.10 eV. It is over 1 at the plasmon, so no clear window, in which it would stay under 1, opens there.", "At 633 nm, depending on the polarisation, it reflects 30% along a, 33% along b and 30% along c, a contrast of 3 points.", "Between 0.5 and 5 eV, a small sphere of it in water absorbs with its most prominent peak at 1.07 eV, where its cross-section for each volume is 21 μm² per μm³ and ε is −3.5 + 1.9i for the polarisation that absorbs most. By 5 eV that cross-section has risen further, to 43. The sphere's plasmon needs ε₁ near −3.5 and a small ε₂.", "From 0.39 eV to 1.11 eV the crystal is hyperbolic: ε₁ is negative for one polarisation and positive for another, and in both larger in size than ε₂. The loss matters least at 0.69 eV, where ε is 7.5 + 1.4i along a, 12 + 2.1i along b and −27 + 5.4i along c. Its lower end is set by the positive ε₁, and just beyond it ε is 3.8 + 4.3i along b. Its upper end is set by the negative ε₁, and just beyond it ε is −1.7 + 2.0i along c.", "The remaining notes are on the crystal's structure and ground state.", "The magnetic order is undecided, since the lowest states are too close to rank with confidence.", "The crystal comes out as a metal with its U, which suits insulators: a U favours moments, and an order of charges or orbitals that would open a gap can be missed."]}, "run_times": {"this_property": ["r²SCAN+U single point with independent-particle optics (10 atoms, 768 k-points, 192-point k-mesh for the optics, 107 bands, k·p interpolation between the k-points, spin-polarised): 49 s on 16 vCPUs (AMD EPYC)."]}}